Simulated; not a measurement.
{"formula": "Dy2S2ICl", "space_group": "Pmm2", "property": "relaxed structure and formation energy", "method": {"name": "r²SCAN+rVV10", "program": "our DFT code", "known_error": "On layered crystals in our tests, it missed measured formation enthalpies by 0.08 eV per atom and volumes by 1.9% on average. Its competing phases and elements may have used any of our builds. Put on one zero, their energies agreed within 0.13 meV per atom in nine of ten, but about one magnetic run in fifty ended in another state."}, "notes": ["The values with spin–orbit coupling rest on a further run, with no atom moved. All the others leave it out. In our tests on six compounds, our DFT code and VASP differed by 0.01 eV per atom on average in the coupling's effect on the formation energy.", "The hull is built from a list of measured and predicted phases of these elements, in the same method. Most of those were relaxed by a learned potential and then loosely by DFT, which in a few left the potential's cell as it was.", "A label such as Dy1 counts that element's sites, in the structure's order.", "Our list of phases has no other structure of this formula, so none was compared.", "Dy is calculated as trivalent, with its 4f electrons held in the core, so their moment and levels are left out. Its PAW file is pslibrary's, regenerated with an added f projector that was set by agreement with VASP.", "Holding 4f in the core leaves false steps in formation energy from one lanthanide to the next. The energy above the hull mostly cancels these steps. A frozen 4f shell overstates the lanthanides' contraction. In our r²SCAN tests against measured cells, insulators' volumes were typically 2% too large with Pr or Nd and 1 to 2% too small with Dy to Tm, against 0.5% too large with Y, La or Lu.", "The gap in r²SCAN+rVV10 is usually too narrow, but the 4f levels that are left out, above all Pr's and Tb's, can really lie inside a wide gap, and make the real one narrower still.", "With spin–orbit coupling a gap in r²SCAN+rVV10 is usually too narrow, so it needn't be nearer the real one than the gap without.", "Its values with spin–orbit coupling are our DFT code's without it, plus the changes that VASP finds in r²SCAN, since our DFT code can't add it with our PAW files that hold 4f electrons in the core."], "structure": {"cell": {"a": 4.073, "b": 5.341, "c": 8.221}, "sites": [["Dy", "1a", 0, 0, 0], ["Dy", "1d", 0.5, 0.5, 0.2757], ["S", "1b", 0, 0.5, 0.0556], ["S", "1c", 0.5, 0, 0.2254], ["I", "1b", 0, 0.5, 0.5462], ["Cl", "1c", 0.5, 0, 0.7916]], "relaxed_in": "r²SCAN+rVV10", "before_relaxation": {"source": "a calculated one from the Open Quantum Materials Database", "space_group": "Pmm2", "cell": {"a": 4.081, "b": 5.379, "c": 8.831}, "sites": [["Dy", "1a", 0, 0, 0], ["Dy", "1d", 0.5, 0.5, 0.2577], ["S", "1b", 0, 0.5, 0.0507], ["S", "1c", 0.5, 0, 0.2106], ["I", "1b", 0, 0.5, 0.5124], ["Cl", "1c", 0.5, 0, 0.8028]]}}, "values": {"formation_energy_eV_per_atom": -2.308, "energy_above_hull_meV_per_atom": 16, "band_gap_eV": 2.97, "gap_is_direct": true, "least_direct_gap_eV": 2.97, "density_g_per_cm3": 5.12, "volume_Å3_per_atom": 29.8, "magnetic_order_without_4f_moments": "none", "formation_energy_with_spin_orbit_eV_per_atom": -2.296, "band_gap_with_spin_orbit_eV": 2.83, "least_direct_gap_with_spin_orbit_eV": 2.83, "dimensions_of_bonding": 2, "is_polar": true, "nearest_neighbours_Å": {"Dy–Cl": 2.66, "Dy–S": 2.7, "Dy–I": 3.02}, "neighbours": {"Dy1": "2 Cl at 2.66 Å and 4 S (2 at 2.71 and 2 at 2.75 Å) [DyCl₂S₄ octahedron, angles 82 to 100°]", "Dy2": "4 S (2 at 2.70 and 2 at 2.72 Å) and 2 I at 3.02 Å [DyS₄I₂ octahedron, angles 84 to 97°]", "S1": "4 Dy (2 at 2.71 and 2 at 2.72 Å)", "S2": "4 Dy (2 at 2.70 and 2 at 2.75 Å)", "I": "2 Dy at 3.02 Å (85° apart)", "Cl": "2 Dy at 2.66 Å (100° apart)"}, "lowest_mixture_of_other_formulas": [{"formula": "DySCl", "space_group": "P2_1/c", "share_of_atoms": 0.5, "formation_energy_eV_per_atom": -2.569, "structure_is_from": "the Materials Project"}, {"formula": "DySI", "space_group": "Pmmn", "share_of_atoms": 0.5, "formation_energy_eV_per_atom": -2.079, "structure_is_from": "the Materials Project"}], "energy_above_that_mixture_meV_per_atom": 16}, "notes_on_the_results": {"notes": ["DFT reaches this structure both by itself and after a learned potential has taken the relaxation's first steps. No distortion of lower symmetry was looked for, except any that an order of spins or orbitals brings, so the crystal may be unstable against one.", "Through its 4 S and 2 Cl, Dy1 shares edges with 6 Dy, and corners with 2 Dy (Dy–S–Dy 161°). Through its 4 S and 2 I, Dy2 shares edges with 6 Dy, and corners with 2 Dy (Dy–S–Dy 162°).", "The strongest bonds, judged by their lengths, form layers, and the shortest contact between those is I–Cl at 3.92 Å.", "The formation energy is relative to hcp Dy (taken without spin, though weak 5d moments would lower that metal by about 20 meV per atom in r²SCAN with 4f frozen), orthorhombic S₈, solid I₂ and Cl₂ molecules.", "No moments survive from a start with parallel spins.", "The band gap is direct, at Γ.", "In VASP's r²SCAN, the gap with spin–orbit coupling is 2.88 eV, against 3.03 eV without it. Its band edges weren't searched for again with spin–orbit coupling, so its gap with that may be too wide."]}, "run_times": {"relaxation_and_ground_state": ["The learned potential PET-OMat, first guess at the structure, which DFT may not use (6 atoms): 12 s on 4 vCPUs (AMD EPYC).", "Our DFT code, r²SCAN+rVV10 single point, 2 runs (6 atoms, 48 k-points, spin-polarised): 20 to 27 s each on 4 vCPUs (Intel Xeon).", "Our DFT code, r²SCAN+rVV10 relaxation, 4 runs (6 atoms): from 10 s (48 k-points, 2 steps) to 23 s (48 k-points, 9 steps) on 4 vCPUs (Intel Xeon), summing to 65 s.", "Our DFT code, r²SCAN+rVV10 relaxation (6 atoms, 210 k-points, 2 steps): 8 s on 16 vCPUs (Intel Xeon).", "Our DFT code, r²SCAN+rVV10 single point with band energies, 2 runs (6 atoms, 48 k-points): 16 s (bands at 4 k-points) and 20 s (bands at 84 k-points) on 4 vCPUs (Intel Xeon)."]}}